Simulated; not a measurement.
{"formula": "(NH4)2C2O4·H2O", "space_group": "P2_12_12", "property": "relaxed structure and formation energy", "method": {"name": "r²SCAN+rVV10", "program": "dft", "known_error": "On molecular and organic crystals with hydrogen in our tests, none with a Hubbard U, it put 14 formation energies 0.1 eV per atom below their measured enthalpies, and made volumes 5% too small, on average. Its competing phases and elements may have used any of our builds. Put on one zero, their energies agreed within 0.13 meV per atom in nine of ten, but about one magnetic run in fifty ended in another state."}, "notes": ["A learned potential took the relaxation's first steps, and DFT finished it. No distortion of lower symmetry was looked for, except any that an order of spins or orbitals brings, so the crystal may be unstable against one.", "The hull is built from a list of measured and predicted phases of these elements, in the same method. Most of those were relaxed by a learned potential and then loosely by DFT, which in a few left the potential's cell as it was.", "The formation energy leaves out zero-point energy, which matters with so much hydrogen, and in our tests those of compounds rich in N–H bonds lay 0.06 to 0.19 eV per atom below their measured enthalpies.", "The cohesive energy is relative to free atoms, and not to free molecules.", "A label such as H1 counts that element's sites, in the structure's order.", "The formation energy is relative to graphite, H₂ molecules, O₂ molecules and N₂ molecules.", "Our list of phases has no other structure of this formula, so none was compared.", "In a crystal of molecules, the gap in r²SCAN+rVV10 was typically 35 to 45% narrower than by G₀W₀ in our tests."], "values": {"formation_energy_eV_per_atom": -0.866, "energy_above_hull_meV_per_atom": 25, "cohesive_energy_eV_per_atom": 4.16, "band_gap_eV": 3.76, "gap_is_direct": true, "least_direct_gap_eV": 3.76, "density_g_per_cm3": 1.59, "volume_Å3_per_atom": 7.81, "magnetic_order": "none", "dimensions_of_bonding": 0, "is_polar": false, "nearest_neighbours_Å": {"H–O": 0.99, "H–N": 1.04, "C–O": 1.26}, "neighbours": {"C": "2 O at 1.26 Å (125° apart) and 1 C at 1.56 Å", "H1, H2, H4 and H5": "1 N at 1.04 Å, facing 1 O at 1.76 to 1.81 Å (N–H···O 169 to 178°)", "H3": "1 O at 0.99 Å, facing 1 O at 1.74 Å (O–H···O 165°)", "O1": "2 H at 0.99 Å (110° apart)", "O2 and O3": "1 C at 1.26 Å", "N": "4 H at 1.04 Å"}, "lowest_mixture_of_other_formulas": [{"formula": "(NH4)4(CO3)(HCO3)2·H2O", "space_group": "Fmm2", "share_of_atoms": 0.974, "formation_energy_eV_per_atom": -0.915, "structure_is_from": "the Materials Project"}, {"formula": "C", "share_of_atoms": 0.026}], "energy_above_that_mixture_meV_per_atom": 25}, "measured": ["Measured at an unlisted temperature: a = 8.035 Å, b = 10.309 Å and c = 3.795 Å (Taylor and Sabine, Acta Crystallographica B, 1972; COD 9011123). The relaxed volume is 5.6% smaller. In the measured cell, the relaxed fractional coordinates put every atom but H within 0.07 Å of its measured place, and every H within 0.19 Å. A measured place of H is often rough, above all where it was found with X-rays, which hardly see H and put it too near the atom that it is bonded to.", "Measured: volume 8.27 Å³/atom (diffraction).", "Measured: volume 8.26 Å³/atom (diffraction)."], "structure": {"cell": {"a": 7.959, "b": 10.313, "c": 3.614}, "sites": [["C", "4c", 0.0939, 0.478, 0.4308], ["H", "4c", 0.0161, 0.7348, 0.761], ["H", "4c", 0.0597, 0.8561, 0.0718], ["H", "4c", 0.0982, 0.02, 0.4806], ["H", "4c", 0.1458, 0.706, 0.1128], ["H", "4c", 0.2066, 0.8064, 0.7661], ["O", "2a", 0, 0, 0.3245], ["O", "4c", 0.1233, 0.3608, 0.5013], ["O", "4c", 0.2028, 0.5623, 0.3571], ["N", "4c", 0.1064, 0.7769, 0.9291]], "relaxed_in": "r²SCAN+rVV10", "before_relaxation": {"source": "a measured one from the Crystallography Open Database", "space_group": "P2_12_12", "cell": {"a": 8.035, "b": 10.309, "c": 3.795}, "sites": [["C", "4c", 0.0917, 0.477, 0.4293], ["H", "4c", 0.0251, 0.7343, 0.7902], ["H", "4c", 0.0752, 0.8481, 0.0425], ["H", "4c", 0.0841, 0.0171, 0.4533], ["H", "4c", 0.1447, 0.7065, 0.081], ["H", "4c", 0.2088, 0.7993, 0.7882], ["O", "2a", 0, 0, 0.314], ["O", "4c", 0.1178, 0.3594, 0.498], ["O", "4c", 0.2021, 0.5591, 0.3584], ["N", "4c", 0.1124, 0.7736, 0.9249]]}}, "notes_on_the_results": {"notes": ["Its volume ends 6% smaller than in the measured structure from which it began. The calculation leaves out thermal and zero-point expansion.", "The strongest bonds, judged by their lengths, form separate C₂O₄, NH₄ and H₂O groups, and the shortest contact between those is H–O at 1.74 Å. Between atoms other than H it is O–O at 2.71 Å.", "The relaxed crystal is itself among the listed phases, one from the Materials Project, and the Materials Project or the COD lists a sample in its space group.", "No moments survive from a start with parallel spins.", "The band gap is direct, at the zone-boundary point k = (0, 0, 0.5). Here k is in the reciprocal axes of the conventional cell."]}, "run_times": {"relaxation_and_ground_state": ["The learned potential PET-MAD, first guess at the structure, which DFT may not use (38 atoms): 26 s on 4 vCPUs (AMD EPYC).", "r²SCAN+rVV10 single point (38 atoms, 36 k-points, spin-polarised): 11 s on 16 vCPUs (AMD EPYC).", "r²SCAN+rVV10 relaxation, 2 runs (38 atoms): 13 s (120 k-points, 2 steps) and 21 s (36 k-points, 10 steps) on 16 vCPUs (AMD EPYC).", "r²SCAN+rVV10 single point with band energies, 2 runs (38 atoms, 40 k-points): 8 s (bands at 4 k-points) and 11 s (bands at 66 k-points) on 16 vCPUs (AMD EPYC).", "Together these used 19 vCPU-minutes."]}}